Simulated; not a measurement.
{"formula": "NaMn3Cl8", "space_group": "C2/m", "property": "magnetic moments under pressure", "method": {"name": "r²SCAN+U+rVV10 (U = 1.7 eV on Mn), from cells of slightly less and more volume with the shape and atoms relaxed, at 0 K", "program": "dft", "known_error": "In our tests of r²SCAN on three strongly magnetic metals, the net moment's fall with pressure was within 12% of the measured one in two of them, but three times too small in YFe₂, and in 29 crystals whose d ln m/d ln V was 1 or more, another meta-GGA found no magnetic order in half, and typically differed by a factor of two in the rest."}, "notes": ["Its molecules, chains or layers are only weakly bound to one another, so the modulus, and any slope per GPa, is rough.", "The remaining notes are on the crystal's structure and ground state.", "r²SCAN+U+rVV10 can choose the wrong magnetic order, or give one to a crystal that really has none."], "caution": "The crystal's structure or ground state is in some doubt; see the notes after the results.", "values": {"log_moment_slope_with_log_volume": 0.07, "hydrostatic_bulk_modulus_GPa": 17.8}, "structure": {"cell": {"a": 12.965, "b": 7.423, "c": 7.091, "beta": 125.74}, "sites": [["Na", "2a", 0, 0, 0], ["Mn", "2b", 0, 0.5, 0], ["Mn", "4e", 0.25, 0.25, 0], ["Cl", "4i", 0.2515, 0, 0.2338], ["Cl", "4i", 0.2468, 0, 0.7475], ["Cl", "8j", 0.0034, 0.2819, 0.7667]], "relaxed_in": "r²SCAN+U+rVV10 (U = 1.7 eV on Mn)", "starting_structure": "a calculated one from the Alexandria database"}, "ground_state": {"method": "r²SCAN+U+rVV10", "program": "dft", "energy_above_hull_meV_per_atom": 20, "magnetic_order": "ferromagnetic", "kind_of_order_is_decided_in_this_method": false}, "notes_on_the_results": {"notes": ["With 2% less and more volume (steps of 0.02 in ln V), and the shape and atoms relaxed, in the same magnetic order, the pressure changes by +0.39 and −0.32 GPa, which is a bulk modulus of 17.8 GPa. Each 1% of volume changes a by 0.18%, b by 0.18% and c by 0.55%, and the angles too.", "The integral of the spin density's size, which is 1.21 μB per atom, changes by −0.15% when squeezed and by +0.11% when stretched, so d ln m/d ln V is 0.07. The net moment doesn't change.", "The remaining notes are on the crystal's structure and ground state.", "The magnetic order is undecided, since the lowest states are too close to rank with confidence.", "The crystal comes out as a metal with its U, which suits insulators: a U favours moments, and an order of charges or orbitals that would open a gap can be missed."]}, "run_times": {"this_property": ["r²SCAN+U+rVV10 relaxation in a fixed cell, 9 runs (12 atoms, 336 k-points, spin-polarised): from 50 s (2 steps) to 3.0 min (5 steps) on 16 vCPUs (Intel Xeon), summing to 13 min."]}}